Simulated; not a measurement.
{"material": "amorphous SiO₂/largely crystalline HfO₂ with an oxide layer of 75% Lu and 25% Ca", "family": "dipole layers between amorphous silica and largely crystalline hafnia", "design": {"dopant": "Ca", "codopant": "Lu", "share": 75}, "added_cations_1e14_per_cm2": {"Ca": 1.81, "Lu": 5.44}, "method": "Learned potentials made this structure. NEP89 quenched the two films, and PET-MAD relaxed them, and then, with every mass set to 25 u, melted the middle of the stack at 5000 K, held it at 3200 K for 4.5 ps, cooled it to 1400 K in 9 ps and then to 100 K, and relaxed it. r²SCAN at 500 eV (PAW, Γ point, dipole correction) then relaxed it for up to 12 steps, towards 0.12 eV/Å. Atoms tagged 0 stayed where the potentials put them, and those tagged 2 moved as one body. The undoped stacks' and crystalline oxides' values were calculated beforehand in the DFT code, with the same PAW files. A threshold shift is the vacuum step of a blank, which is the same stack with a layer of HfO₂, less this stack's.", "check_against_measurements": "This method missed its check: for six elements, differences between mean shifts were 0.32 V off, where 0.25 was allowed and predicting no change gives 0.44. That supports a large change's direction, and not its size. The other quantities are unchecked. No measured shift was compared for Ca. No measured shift was compared for Lu.", "limits": "There is no silicon channel, gate metal or fixed charge, and the layer was put at the interface by hand. The potentials have no explicit long-range electrostatics. PET-MAD's energies favour large dipoles more than r²SCAN's do, so it probably exaggerates differences between layers. The slab's free faces can set its gap. The melt's height is fixed by an assumed volume for each oxide, which the added thickness mostly repeats.", "note": "This is one small glass. Its step scatters from glass to glass by 0.6 to 1.2 V, depending on the layer, so only the mean of many is a prediction. A state's shares are as the DFT code divides it among the atoms, and another division would give other shares.", "zero_of_the_shifts": "The blank only adds HfO₂ to HfO₂, which should shift nothing, yet its vacuum step lies 0.26 ± 0.05 V from that of the stack with no layer, for an unknown cause. So the zero of these shifts is unsure by about that much, and those from the blank were mostly more negative than the measured ones.", "threshold_shift_of_all_cells_V": {"mean": -0.442, "standard_error": 0.078, "cells": 128, "mean_from_the_stack_with_no_layer": -0.178}, "r2SCAN": {"vacuum_step_hafnia_less_silica_eV": -0.331, "slab_gap_eV": 4.028, "highest_filled_state_shares": {"O": 0.95, "Si": 0.0, "Hf": 0.05, "Lu": 0.0, "Ca": 0.0}, "lowest_empty_state_shares": {"O": 0.61, "Si": 0.07, "Hf": 0.19, "Lu": 0.09, "Ca": 0.04}, "threshold_shift_V": -1.189, "largest_force_left_eV_per_angstrom": 0.1, "dopants": {"Ca": {"effective_coordination_number": 3.9, "oxygen_bond_angstrom": 2.362, "share_of_its_oxygens_on_Si": 0.56, "share_of_its_oxygens_on_Hf": 0.33}, "Lu": {"effective_coordination_number": 5.32, "oxygen_bond_angstrom": 2.211, "share_of_its_oxygens_on_Si": 0.38, "share_of_its_oxygens_on_Hf": 0.81}}, "Si_O_Si_bridges": 41, "oxygens_on_one_Si": 14, "O_O_bonds": 0}, "structure_from_the_learned_potentials": {"cell_angstrom": [10.5, 10.5, 29.0], "elements": "O Si O Si O O O Si O O Si Si O O Si Si O Si O Si O O O O O O Si O O Si Si O Si O O O O O O O O O Si O Si Si Si Si O O O O O O O O Si Si O O O O Si Si O O Si O O O O Si O O Hf O Hf O O O O O O O Hf Hf O Hf O O O O O O O O O O O Hf O Hf O O O Hf Hf O Hf O Hf O O O O Hf O O O O O Hf Hf Hf O Hf O Hf O O O O O Hf Hf O Hf Hf Hf O Hf O Hf O O O O Lu Lu O O O Lu O Ca O O Lu Ca O O Lu Lu", "tags": "1001101011100111000101100011100111001000000110010111100010001011001111101211211111111112221221112222222121112221222121212221111122212112222111221111111111111111111", "positions_angstrom": [[6.067, 4.777, 15.275], [8.084, 5.656, 6.659], [2.458, 1.23, 7.855], [10.497, 2.126, 13.25], [3.885, 5.865, 9.92], [4.621, 7.228, 5.564], [2.511, 3.349, 9.856], [8.967, 0.831, 7.244], [7.978, 9.994, 15.019], [5.708, 7.836, 10.38], [3.345, 4.509, 10.65], [7.81, 8.662, 6.861], [7.625, 8.585, 8.494], [8.541, 7.278, 10.58], [1.373, 6.22, 12.101], [6.424, 9.011, 9.581], [8.011, 5.58, 8.288], [2.859, 3.557, 5.826], [8.404, 7.239, 6.332], [8.542, 8.79, 11.247], [5.014, 1.647, 7.302], [8.267, 8.481, 12.809], [7.761, 5.074, 12.823], [6.356, 9.006, 6.229], [0.539, 3.223, 8.024], [4.599, 8.04, 8.028], [5.295, 2.402, 11.356], [8.978, 4.74, 10.457], [7.379, 9.753, 10.706], [5.016, 5.669, 5.978], [3.93, 6.607, 8.454], [4.895, 5.214, 19.622], [1.215, 7.397, 9.248], [2.431, 4.999, 11.901], [9.648, 1.973, 6.295], [4.716, 5.544, 7.556], [1.373, 0.742, 10.404], [10.43, 6.488, 9.012], [6.643, 5.344, 5.894], [5.637, 10.237, 8.817], [2.336, 6.854, 8.212], [2.965, 3.714, 7.438], [6.07, 1.26, 8.449], [6.232, 2.37, 12.639], [8.4, 8.557, 14.414], [10.417, 3.417, 6.505], [4.815, 8.59, 6.498], [5.033, 3.676, 19.096], [9.85, 0.458, 8.538], [9.92, 9.616, 10.987], [3.853, 1.559, 11.461], [9.396, 3.101, 12.545], [1.522, 7.175, 10.816], [3.967, 4.629, 5.231], [7.546, 1.38, 7.802], [0.984, 8.976, 9.103], [2.326, 1.062, 11.71], [3.644, 0.997, 6.713], [3.87, 9.921, 6.283], [9.304, 4.615, 6.274], [4.746, 3.984, 11.279], [1.226, 3.705, 5.523], [8.951, 6.075, 9.529], [9.115, 4.673, 12.065], [8.76, 9.914, 6.456], [3.258, 1.998, 5.467], [0.243, 10.258, 9.716], [2.44, 10.403, 12.816], [5.915, 2.102, 9.854], [7.63, 7.306, 15.127], [6.446, 7.152, 17.826], [2.073, 2.758, 8.39], [10.213, 4.881, 17.885], [3.224, 9.136, 21.947], [0.661, 3.818, 16.343], [8.309, 7.718, 20.07], [1.471, 8.022, 22.232], [1.358, 7.749, 20.132], [3.695, 3.149, 18.289], [1.684, 5.377, 19.336], [1.188, 0.195, 15.678], [6.275, 3.638, 18.033], [4.987, 2.521, 20.197], [0.043, 2.66, 14.798], [3.15, 1.497, 19.548], [3.061, 6.694, 19.653], [1.552, 0.39, 18.835], [10.222, 0.109, 23.335], [8.471, 4.207, 23.761], [4.97, 4.206, 23.769], [2.185, 8.338, 15.646], [8.473, 1.401, 23.71], [1.474, 9.461, 23.759], [3.99, 5.906, 16.522], [8.267, 5.266, 19.258], [9.706, 10.003, 17.201], [10.221, 9.136, 21.946], [8.47, 9.458, 23.761], [4.971, 6.649, 23.712], [3.223, 5.356, 23.337], [10.219, 1.359, 21.751], [3.224, 0.106, 23.338], [1.469, 6.65, 23.704], [8.768, 2.7, 19.729], [1.468, 1.402, 23.708], [10.35, 1.452, 19.544], [10.394, 6.245, 19.53], [10.134, 2.268, 17.452], [6.722, 0.107, 23.338], [3.224, 3.887, 21.946], [8.47, 2.771, 22.235], [9.254, 10.351, 19.824], [6.718, 3.888, 21.948], [3.223, 1.36, 21.755], [4.972, 9.457, 23.765], [2.725, 6.602, 15.088], [6.716, 6.61, 21.756], [1.781, 7.172, 13.318], [6.719, 9.138, 21.945], [1.472, 2.557, 20.152], [10.221, 6.609, 21.751], [8.47, 8.022, 22.235], [6.72, 5.356, 23.339], [9.627, 0.848, 15.756], [5.044, 7.834, 20.044], [8.536, 9.131, 18.6], [6.832, 9.984, 18.057], [4.995, 8.91, 18.208], [1.474, 4.208, 23.761], [3.223, 6.61, 21.754], [4.975, 1.4, 23.714], [4.936, 1.8, 15.481], [8.473, 6.648, 23.705], [5.711, 6.781, 15.748], [6.696, 6.401, 19.667], [10.223, 3.885, 21.946], [4.972, 8.02, 22.236], [1.473, 2.771, 22.234], [10.223, 5.356, 23.334], [10.065, 7.587, 17.991], [8.438, 3.648, 17.972], [7.873, 1.924, 15.961], [4.971, 2.769, 22.238], [6.72, 1.362, 21.754], [4.559, 6.844, 14.084], [2.494, 3.401, 15.763], [9.922, 8.218, 14.837], [4.524, 3.696, 16.329], [1.339, 9.266, 17.466], [3.127, 8.057, 18.18], [10.035, 0.606, 13.582], [4.226, 0.198, 18.478], [6.307, 0.345, 16.113], [0.93, 5.672, 15.57], [5.775, 6.341, 11.998], [10.418, 5.588, 12.433], [8.798, 4.421, 15.949], [9.52, 6.428, 16.175], [2.876, 1.421, 14.723], [5.223, 8.842, 16.178], [1.476, 2.233, 12.564], [1.117, 9.249, 13.987], [7.323, 3.44, 14.302]]}, "structure_after_r2SCAN": {"cell_angstrom": [10.5, 10.5, 29.0], "elements": "O Si O Si O O O Si O O Si Si O O Si Si O Si O Si O O O O O O Si O O Si Si O Si O O O O O O O O O Si O Si Si Si Si O O O O O O O O Si Si O O O O Si Si O O Si O O O O Si O O Hf O Hf O O O O O O O Hf Hf O Hf O O O O O O O O O O O Hf O Hf O O O Hf Hf O Hf O Hf O O O O Hf O O O O O Hf Hf Hf O Hf O Hf O O O O O Hf Hf O Hf Hf Hf O Hf O Hf O O O O Lu Lu O O O Lu O Ca O O Lu Ca O O Lu Lu", "tags": "1001101011100111000101100011100111001000000110010111100010001011001111101211211111111112221221112222222121112221222121212221111122212112222111221111111111111111111", "positions_angstrom": [[6.176, 4.715, 15.176], [8.084, 5.656, 6.659], [2.458, 1.23, 7.855], [10.626, 2.025, 13.151], [3.898, 5.827, 9.898], [4.621, 7.228, 5.564], [2.528, 3.325, 9.852], [8.967, 0.831, 7.244], [8.091, 9.935, 14.986], [5.712, 7.806, 10.344], [3.384, 4.476, 10.642], [7.81, 8.662, 6.861], [7.625, 8.585, 8.494], [8.513, 7.236, 10.574], [1.409, 6.166, 12.059], [6.415, 9.002, 9.574], [8.011, 5.58, 8.288], [2.859, 3.557, 5.826], [8.404, 7.239, 6.332], [8.525, 8.758, 11.227], [5.014, 1.647, 7.302], [8.21, 8.425, 12.775], [7.868, 4.892, 12.788], [6.356, 9.006, 6.229], [0.539, 3.223, 8.024], [4.599, 8.04, 8.028], [5.351, 2.37, 11.318], [9.026, 4.686, 10.391], [7.368, 9.735, 10.7], [5.016, 5.669, 5.978], [3.93, 6.607, 8.454], [5.079, 5.069, 19.508], [1.216, 7.397, 9.242], [2.468, 4.949, 11.894], [9.648, 1.973, 6.295], [4.716, 5.544, 7.556], [1.374, 0.73, 10.383], [10.43, 6.488, 9.012], [6.643, 5.344, 5.894], [5.637, 10.237, 8.817], [2.336, 6.854, 8.212], [2.965, 3.714, 7.438], [6.07, 1.26, 8.449], [6.306, 2.301, 12.579], [8.482, 8.498, 14.363], [10.417, 3.417, 6.505], [4.815, 8.59, 6.498], [5.21, 3.539, 18.959], [9.85, 0.458, 8.538], [9.907, 9.574, 10.965], [3.935, 1.486, 11.36], [9.592, 2.971, 12.329], [1.556, 7.138, 10.79], [3.967, 4.629, 5.231], [7.546, 1.38, 7.802], [0.984, 8.976, 9.103], [2.422, 0.973, 11.636], [3.644, 0.997, 6.713], [3.87, 9.921, 6.283], [9.304, 4.615, 6.274], [4.772, 3.938, 11.277], [1.226, 3.705, 5.523], [8.962, 6.052, 9.524], [9.208, 4.545, 11.989], [8.76, 9.914, 6.456], [3.258, 1.998, 5.467], [0.233, 10.249, 9.714], [2.562, 10.26, 12.669], [5.966, 2.136, 9.814], [7.759, 7.228, 15.08], [6.54, 6.996, 17.684], [2.073, 2.758, 8.39], [10.375, 4.761, 17.738], [3.42, 8.987, 21.789], [0.82, 3.704, 16.205], [8.516, 7.554, 19.913], [1.668, 7.873, 22.074], [1.537, 7.598, 19.97], [3.848, 3.052, 18.165], [1.86, 5.233, 19.183], [1.338, 0.128, 15.565], [6.424, 3.508, 17.876], [5.182, 2.366, 20.037], [0.086, 2.6, 14.671], [3.326, 1.38, 19.4], [3.238, 6.538, 19.502], [1.745, 0.243, 18.732], [10.419, -0.04, 23.177], [8.667, 4.057, 23.603], [5.166, 4.057, 23.611], [2.35, 8.28, 15.538], [8.67, 1.251, 23.552], [1.67, 9.311, 23.601], [4.086, 5.822, 16.416], [8.409, 5.11, 19.096], [9.886, 9.912, 17.114], [10.418, 8.987, 21.788], [8.667, 9.309, 23.603], [5.168, 6.5, 23.554], [3.42, 5.207, 23.179], [10.415, 1.21, 21.592], [3.42, -0.044, 23.18], [1.665, 6.501, 23.546], [8.954, 2.555, 19.563], [1.664, 1.253, 23.55], [10.534, 1.312, 19.406], [10.57, 6.108, 19.381], [10.35, 2.148, 17.314], [6.918, -0.042, 23.179], [3.421, 3.737, 21.788], [8.666, 2.622, 22.077], [9.422, 10.221, 19.727], [6.914, 3.738, 21.79], [3.42, 1.21, 21.597], [5.169, 9.308, 23.606], [2.86, 6.542, 14.975], [6.913, 6.461, 21.597], [1.842, 7.126, 13.254], [6.916, 8.989, 21.787], [1.662, 2.429, 19.99], [10.418, 6.459, 21.593], [8.667, 7.873, 22.077], [6.917, 5.206, 23.181], [9.787, 0.759, 15.681], [5.23, 7.711, 19.905], [8.731, 9.012, 18.497], [7.006, 9.819, 18.006], [5.145, 8.808, 18.104], [1.671, 4.059, 23.603], [3.419, 6.46, 21.596], [5.172, 1.251, 23.556], [5.17, 1.786, 15.33], [8.67, 6.498, 23.547], [5.84, 6.706, 15.673], [6.874, 6.261, 19.522], [10.419, 3.735, 21.788], [5.168, 7.87, 22.078], [1.67, 2.621, 22.076], [10.419, 5.207, 23.176], [10.262, 7.471, 17.839], [8.597, 3.495, 17.807], [8.031, 1.845, 16.027], [5.167, 2.62, 22.08], [6.917, 1.212, 21.596], [4.681, 6.782, 13.983], [2.63, 3.222, 15.617], [10.022, 8.148, 14.692], [4.624, 3.636, 16.213], [1.503, 9.127, 17.369], [3.3, 7.95, 18.068], [10.168, 0.506, 13.482], [4.414, 0.135, 18.22], [6.435, 0.301, 16.131], [1.097, 5.561, 15.43], [5.898, 6.324, 11.986], [10.458, 5.529, 12.376], [8.926, 4.335, 15.817], [9.68, 6.317, 16.037], [3.111, 1.264, 14.614], [5.387, 8.764, 16.072], [1.65, 2.127, 12.565], [1.225, 9.185, 13.899], [7.396, 3.317, 14.292]]}, "run_times": ["melt and quench of 2 cells with the learned potential PET-MAD, 64 runs (163 atoms): 2,431 to 6,362 s each on 4 vCPUs (AMD EPYC, Intel Xeon).", "r²SCAN relaxation, 128 runs (163 atoms): 152 to 1,458 s each on 16 vCPUs (AMD EPYC, Intel Xeon).", "HSE06 single point, 4 runs (163 atoms): 861 to 1,273 s each on 16 vCPUs (AMD EPYC, Intel Xeon)."]}